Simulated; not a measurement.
{"formula": "TaON", "space_group": "C2/m", "property": "self-trapping of a carrier as a small polaron", "of": {"carrier": "electron"}, "method": {"name": "r²SCAN supercell at one k-point, searched from several distortions in PBEsol, with the carrier's self-interaction avoided by taking its energy from an orbital of the distorted, neutral cell and its forces from a run with a twentieth of it", "program": "VASP 6.6.1, with our DFT code for the permittivities", "known_error": "In 34 cases in oxides and halides, of which only three were free holes, it agreed with measurement on whether a carrier traps itself."}, "notes": ["A starting distortion around a single atom was calculated for Ta, and for no other element.", "Only a few of the crystal's bonds and sites were distorted, so a trap elsewhere isn't ruled out.", "The values leave out spin–orbit coupling.", "The remaining notes are on the crystal's structure and ground state.", "A real form can lie above another if it is made at high pressure or temperature. DFT can also misrank two forms, as r²SCAN puts rutile above anatase, and hcp Co above bcc.", "The gap in r²SCAN is typically 20 to 30% too narrow, by our tests."], "structure": {"cell": {"a": 13.063, "b": 3.857, "c": 6.722, "beta": 107.68}, "sites": [["Ta", "4i", 0.1023, 0, 0.2078], ["Ta", "4i", 0.1885, 0, 0.8049], ["O", "4i", 0.1403, 0, 0.5065], ["O", "4i", 0.3649, 0, 0.7892], ["N", "4i", 0.0543, 0, 0.863], ["N", "4i", 0.2586, 0, 0.1476]], "relaxed_in": "r²SCAN", "starting_structure": "a measured one from the Crystallography Open Database"}, "values": {"trapping_energy_eV": 0.0}, "ground_state": {"method": "r²SCAN", "program": "our DFT code", "energy_above_hull_meV_per_atom": 42, "magnetic_order": "none"}, "notes_on_the_results": {"notes": ["The supercell has 72 atoms, and its images lie 9.7 Å apart. In that cell, at one mean-value k-point, away from Γ, VASP relaxed three starting distortions with PBEsol, in which none bound the electron, and then the likeliest of them with r²SCAN. In r²SCAN, at that k-point, the undistorted cell's lowest empty orbital is 98% on Ta, counting only what lies within spheres about the atoms, which would miss much of it if it is s-like.", "No self-trapped electron was found. From the likeliest starting structure it spread too far to count as localised in both functionals, even when the forces that it exerts on the atoms were artificially increased. So the trapping energy is given as 0. A large polaron, wider than the cell, isn't ruled out.", "The remaining notes are on the crystal's structure and ground state.", "The crystal lies 42 meV per atom above another structure of this formula, a measured one (COD 1525454) in space group P2_1/c."]}, "run_times": {"this_property": ["Our DFT code, r²SCAN single point (12 atoms, 72 k-points): 8 s on 4 vCPUs (AMD EPYC).", "Our DFT code, r²SCAN DFPT Γ-point phonons, permittivity and Born charges with their ground state (12 atoms, 96 k-points, further k-points of its own for the field's response): 35 s on 16 vCPUs (AMD EPYC).", "pydefect, finite-size charge corrections, 3 runs: 3 to 4 s each on 4 vCPUs (AMD EPYC), summing to 11 s."]}}